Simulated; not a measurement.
{"formula": "TaMnRuSn", "space_group": "F-43m", "property": "elastic stiffness", "method": {"name": "r²SCAN, from the stresses under strains of about 1% with the atoms relaxed, at 0 K", "program": "dft", "known_error": "In our tests of r²SCAN on semiconductors and insulators without moments, the bulk modulus was typically 6% from the measured one (167 crystals), and the shear modulus 4%, mostly too high (57). The strained cells have tetrahedra with Blöchl's correction."}, "notes": ["The constants are the independent ones, in Voigt's notation.", "The first three moduli are a polycrystal's, as Hill's means of Reuss's and Voigt's bounds, and they give the sound speeds and the Debye temperature. The hydrostatic bulk modulus is a single crystal's, in the limit of zero pressure. The minimum conductivity is Cahill's estimate of what vibrations alone would carry in the same solid fully disordered, at high temperature, and isn't the crystal's.", "An elastically stable crystal can still have unstable vibrations.", "The values leave out spin–orbit coupling.", "The remaining notes are on the crystal's structure and ground state.", "In an intermetallic compound, boride, carbide or silicide of a transition metal, the gap in r²SCAN can be too wide as well as too narrow."], "structure": {"cell": {"a": 6.237}, "sites": [["Ta", "4a", 0, 0, 0], ["Mn", "4c", 0.25, 0.25, 0.25], ["Ru", "4d", 0.75, 0.75, 0.75], ["Sn", "4b", 0.5, 0.5, 0.5]], "relaxed_in": "r²SCAN", "starting_structure": "a calculated one from the Open Quantum Materials Database"}, "values": {"bulk_modulus_GPa": 236, "shear_modulus_GPa": 126, "young_modulus_GPa": 320, "poisson_ratio": 0.27, "elastically_stable": true, "elastic_constants_GPa": {"C11": 397, "C12": 155, "C44": 129}, "density_g_per_cm3": 12.5, "hydrostatic_bulk_modulus_GPa": 236, "bulk_modulus_bounds_GPa": [236, 236], "shear_modulus_bounds_GPa": [126, 126], "universal_anisotropy_index": 0.0, "bulk_over_shear_modulus": 1.88, "young_moduli_along_x_y_z_GPa": [309, 309, 309], "linear_compressibilities_along_x_y_z_per_TPa": [1.41, 1.41, 1.41], "longitudinal_sound_speed_km_per_s": 5.69, "transverse_sound_speed_km_per_s": 3.17, "mean_sound_speed_km_per_s": 3.53, "debye_temperature_K": 425, "minimum_lattice_thermal_conductivity_W_per_m_K": 1.1}, "ground_state": {"method": "r²SCAN", "program": "dft", "energy_above_hull_meV_per_atom": 93, "magnetic_order": "none"}, "run_times": {"this_property": ["r²SCAN relaxation in a fixed cell for the elastic constants, 2 runs (4 atoms, 17×17×17 k-mesh, 4 steps): 18 to 21 s each on 16 vCPUs (AMD EPYC)."]}}